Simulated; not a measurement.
{"reaction": "[RuF₃(OH)(H₂O)₂] + H⁺ + e⁻ ⇌ [RuF₃(H₂O)₃]", "what": "Reduction of Ru(IV) with 3 × fluoride, at a net charge of 0, to Ru(III), with a proton for each electron", "ligand": {"name": "fluoride", "as_a_neutral_molecule": "HF", "SMILES_without_its_movable_protons,_and_with_its_donors_numbered": "[F-:1]"}, "about": "An equilibrium in water at 25 °C and infinite dilution, of the sort that decides what wet etches, cleans and polishes dissolve and keep in solution. A complex here has one central atom, and is given in its lowest form found, with whatever number of bound waters that has. Ions and ligands are crossed to fill series, so many of these species would really precipitate, polymerise or react further, or form too slowly to be seen, and none of that is considered.", "series": ["Reduction of M(IV) with 3 × fluoride, at a net charge of 0, to M(III), with a proton for each electron", "Reduction of Ru(IV) with 3 × L, at a net charge of 0, to Ru(III), with a proton for each electron", "Reduction of Ru(IV) with n × fluoride, at a net charge of 0, to Ru(III), with a proton for each electron", "Reduction of Ru(IV) with 3 × fluoride, at a net charge of q, to Ru(III), with a proton for each electron"], "method": {"solvent": "There are two models of the water, both inside a continuum. The fuller one gives each solute 12 explicit outer waters, beyond any that are bound to its centre. The other has no outer waters. The continuum has no hydrogen bonds, and hydrates small or highly charged ions too weakly, so without outer waters a reaction that neutralises charge is often too favourable by many powers of ten.", "structures": "The learned potential OrbMol-v2, with a cheap continuum and corrections from DFT, searched the number of bound waters, the donors, the protons' places, the shape and the conformation. The lowest forms were then relaxed in B3LYP-D4 by PySCF, in C-PCM water with SMD's radii, with def2-SVP on H to F, def2-TZVP on heavier atoms (less the main groups' f functions), and diffuse functions on N, chalcogens and halogens. They were ranked by their free energy in ωB97M-V, the main method, less 8 kJ/mol for each bound water, which is our estimate of its gain from outer waters. The lowest was given outer waters, as were any close second and any likely form with one or two more bound waters, which may last only among outer ones. The lowest of those was then taken, by that method and the potential's vibrations, or by DFT's own where those were in doubt. It's used in every method. The model with no outer waters uses the form from which that cluster was begun, which needn't be its own lowest. Except under its clusters, a species is described below as it is with no outer waters.", "outer_waters": "The learned potential searched about 250 arrangements of the outer waters on that form, and B3LYP-D4 relaxed the whole of the likeliest cluster in which the solute keeps its protons and ligands. Its vibrations are from one-sided differences of DFT's forces, less the potential's estimate of their anharmonic error. A solute X has the chemical potential of X(H₂O)₁₂, less that of (H₂O)₁₂ at a twelfth of the liquid's concentration. One minimum so stands for the liquid's many arrangements. Bound waters may come off as it relaxes, which leaves more than 12 outer ones, and those further ones are subtracted at water's own chemical potential. The solute's conformation isn't searched again among the waters, so it may keep an inner hydrogen bond that they would really open. A free ligand, or an ion with only water's ligands, usually has the mean of two or three independent searches. Any CCSD(T) value with outer waters is ωB97M-V's, plus what CCSD(T) changes in the reaction without them, in which each proton is for this counted as H₃O⁺ less H₂O. There is none if a species has another form among the waters.", "free_energies": "All methods share the terms for nuclear motion: a rigid rotor with B3LYP-D4's unscaled harmonic vibrations, from differences of its forces, with Grimme's free-rotor entropy for modes under about 100 cm⁻¹. Small imaginary wavenumbers, which waters' nearly free turns often give, count as real. The terms include the spin's multiplicity and the symmetry number, which for a complex and its clusters is that of its donors on the nearest ideal polyhedron, halved if it's chiral and its ligand isn't. A linear complex has the whole molecule's, if that is larger. Other forms, conformers and orbital degeneracy aren't counted. Solutes are at 1 mol/L, and water is the pure liquid.", "energies": "Final energies are single points by PySCF, in the def2-TZVPD basis with density fitting, in SMD's continuum of water at 25 °C, with SMD18's radii for Br and I and at least 2 Å for each metal. Elements past Kr have def2's scalar-relativistic core potentials, and there is no other relativity, no spin–orbit coupling and no counterpoise correction. The second continuum is C-PCM, with 1.2 times the van der Waals radii (1.32 Å for H, and at least 2.4 Å for metals) and no surface tensions. The values in a vacuum are on the same structures. There most ions with two or more negative charges don't bind their last electrons, which only the basis holds in. Open shells are unrestricted. Several fillings of the centre's open shell were tried where its levels lie close.", "water": "With outer waters, a water molecule's chemical potential is the step from (H₂O)₁₂ to (H₂O)₁₃, by the means of about 16 searches of each. Without them, it's that of one molecule in the continuum, at 55.34 mol/L.", "electrons": "The electron is at the standard hydrogen electrode, with H₂ gas at 1 bar calculated in the same method.", "properties": "Charges, spins and Wiberg's bond orders are of ωB97M-V's orbitals in SMD, in intrinsic atomic orbitals that are built on the free atoms' Hartree–Fock orbitals. The frontier levels are that calculation's too, where the lowest empty one is often a diffuse state, and the dipole is about the centre of mass.", "tests": "Of 464 species that were searched again with twice the starts, 13 came out over 14 kJ/mol lower with outer waters, which is 2.5 powers of ten in a constant, and 13 as much higher. The largest fall was 25 kJ/mol. Of 925 searches of outer waters on ions that had several, 1 ended over 25 kJ/mol above their middle one, or the lower of two. Such a stray is left out, but wouldn't be noticed in a complex with a ligand, which nearly always has only one. In 189 reactions with no outer waters, ωB97M-V/def2-QZVPPD was 2.9 kJ/mol from the main method on average (4.2% of their free energies' mean size). In 189 reactions with no outer waters, ωB97M-V by Psi4 was 0.9 kJ/mol from the main method on average (1.3% of their free energies' mean size).", "runs": "The runs below include those on rival forms, whose warnings needn't apply to the forms that are used."}, "results": [{"model": "with 12 outer waters", "equation": "[RuF₃(OH)(H₂O)₂] + H⁺ + e⁻ ⇌ [RuF₃(H₂O)₃]", "known_error": "Against 76 potentials that were measured, or follow from measured constants, ωB97M-V's values with 12 outer waters were 0.20 V off on average (34% of their mean size), with a mean error of +0.12. The other methods' average misses were: PBE0-D3(BJ) 0.19, r²SCAN-D4 0.31, CCSD(T) 0.08 (on 12). Between like-charged cases that differ only in the ion or the ligand, the 104 changes were off by 35% of their measured mean size, and 96% of the 83 of 0.2 V or more had the right sign. Within one oxidation state, the 46 changes were off by 14% of their measured mean size, and 100% of the 35 of 0.2 V or more had the right sign. The check of ωB97M-V, whose marks were 0.3 V, 50% and 85%, was passed. For the 4 with this case's charges, the mean error was +0.08. Too few have this ion or this ligand to give an error for those.", "scatter": "Independent searches of one solute's outer waters scatter by about 6 kJ/mol, which here is a standard deviation of about 0.08 in the value.", "standard potential against the hydrogen electrode, in V": {"ωB97M-V": 1.26, "PBE0-D3(BJ)": 0.86, "r²SCAN-D4": 0.43}, "agreement": "The 3 methods agree in sign, and span 0.83, or 66% of ωB97M-V's value. They share the structures and the model of the water, whose errors aren't in that spread."}, {"model": "with no outer waters", "equation": "[RuF₃(OH)(H₂O)₂] + H⁺ + e⁻ ⇌ [RuF₃(H₂O)₃]", "known_error": "Against 76 potentials that were measured, or follow from measured constants, ωB97M-V's values with no outer waters were 0.47 V off on average (83% of their mean size), with a mean error of +0.43. The other methods' average misses were: PBE0-D3(BJ) 0.36, r²SCAN-D4 0.27, LC-ωPBE-D3(BJ) 0.44, CCSD(T) 0.29 (on 12). Between like-charged cases that differ only in the ion or the ligand, the 104 changes were off by 29% of their measured mean size, and 99% of the 83 of 0.2 V or more had the right sign. Within one oxidation state, the 46 changes were off by 18% of their measured mean size, and 100% of the 35 of 0.2 V or more had the right sign. The check of ωB97M-V, whose marks were 0.3 V, 50% and 85%, was missed. For the 4 with this case's charges, the mean error was +0.25. Too few have this ion or this ligand to give an error for those.", "standard potential against the hydrogen electrode, in V": {"ωB97M-V": 0.95, "PBE0-D3(BJ)": 0.61, "r²SCAN-D4": 0.13, "LC-ωPBE-D3(BJ)": 0.83}, "agreement": "The 4 methods agree in sign, and span 0.82, or 86% of ωB97M-V's value. They share the structures and the model of the water, whose errors aren't in that spread.", "in_another_continuum": {"ωB97M-V in C-PCM": 0.93}}], "change_per_unit_of_pH_V": -0.059, "free_energy's_parts_kJ_per_mol, with H₂ as the reductant": {"ωB97M-V energy in a vacuum": -48.4, "ωB97M-V SMD solvation": -71.1, "B3LYP-D4 nuclear motion, with spin and symmetry": 27.6, "total with no outer waters": -91.9, "ωB97M-V change to the model with outer waters": -29.6, "total with 12 outer waters": -121.5}, "species": [{"species": "[RuF₃(OH)(H₂O)₂]", "spin": "triplet", "spins_tried": ["triplet", "singlet"], "ωB97M-V_⟨S²⟩": 2.008, "coordination_number": 6, "shape": "octahedral", "opposite_each_other": ["F and F", "F and H₂O", "H₂O and OH"], "bonds_to_the_centre": [{"donor": "F", "B3LYP-D4_lengths_Å": [1.898, 1.899, 1.927], "ωB97M-V_bond_orders": [0.57, 0.57, 0.52]}, {"donor": "OH", "B3LYP-D4_lengths_Å": [1.903], "ωB97M-V_bond_orders": [0.8]}, {"donor": "H₂O", "B3LYP-D4_lengths_Å": [2.074, 2.138], "ωB97M-V_bond_orders": [0.33, 0.26]}], "ωB97M-V_charges_e": {"Ru": 1.81, "F, on average": -0.6, "H₂O, on average": 0.2, "OH": -0.41}, "ωB97M-V_spin_on_the_centre": 1.64, "most_positive_proton": {"on": "O", "ωB97M-V_charge_e": 0.454, "B3LYP-D4_bond_length_Å": 0.974}, "ωB97M-V_levels_eV": {"highest filled": -10.278, "lowest empty": -1.408}, "ωB97M-V_dipole_D": 9.96, "ωB97M-V_SMD_solvation_energy_kJ_per_mol": -162.2, "B3LYP-D4_zero_point_energy_kJ_per_mol": 186.6, "symmetry_number": 1, "searched": {"relaxations by the learned potential": 352, "constitutions ranked by DFT": 18, "forms that DFT began to relax": 20}, "other_forms": [{"form": "[RuF₃(OH)(H₂O)₂]", "spin": "singlet", "shape": "octahedral", "donors": {"F": 3, "H₂O": 2, "OH": 1}, "free_energy_above_it_with_no_outer_waters_kJ_per_mol": {"ωB97M-V": 68.2, "PBE0-D3(BJ)": 84.4, "r²SCAN-D4": 88.6, "LC-ωPBE-D3(BJ)": 85.8}}], "B3LYP-D4_harmonic_wavenumbers_cm⁻¹": "141 171 185 191 196 197 204 222 240 245 254 365 401 411 526 529 536 562 564 642 743 795 989 1590 1592 3703 3712 3719 3779 3791", "B3LYP-D4_atoms_Å": "Ru 0.000 0.000 0.000; F 0.400 -1.836 0.267; F -1.617 -0.459 -0.942; F -0.260 1.839 -0.395; O 1.720 0.520 1.036; O 1.106 -0.157 -1.823; O -0.951 0.125 1.644; H 1.697 0.352 1.995; H 2.561 0.158 0.702; H 0.579 -0.032 -2.632; H 1.879 0.428 -1.908; H -1.889 -0.087 1.484", "its_clusters_with_outer_waters": [{"hydrogen_bonds_given_to_the_outer_waters": 4, "hydrogen_bonds_taken_from_them": 5, "ωB97M-V_charge_on_them_e": 0.23, "B3LYP-D4_bonds_to_the_centre_Å": {"F": [1.892, 1.941, 1.958], "OH": [1.925], "H₂O": [2.027, 2.064]}, "ωB97M-V_chemical_potential_less_that_with_no_outer_waters_kJ_per_mol": -26.3}], "the_first_cluster's_B3LYP-D4_atoms_Å": "Ru 0.000 0.000 0.000; F 0.709 -1.800 -0.153; F -1.561 -0.540 -1.052; F -0.625 1.784 0.087; O 1.625 0.494 1.106; O 0.967 0.567 -1.733; O -0.944 -0.468 1.611; H 1.506 0.242 2.082; H 2.522 0.122 0.776; H 1.083 -0.083 -2.498; H 1.753 1.187 -1.691; H -1.758 -0.954 1.392; O 2.747 3.083 1.050; H 3.679 2.762 1.129; H 2.217 2.262 1.128; O 0.973 -0.209 3.513; H 0.993 0.581 4.116; H 0.059 -0.283 3.163; O 1.067 2.019 5.044; H 1.451 2.764 4.514; H 1.645 1.934 5.818; O 2.024 4.088 3.519; H 2.799 4.518 3.912; H 2.327 3.776 2.630; O 4.410 -2.367 2.116; H 3.449 -2.562 2.264; H 4.744 -2.067 2.974; O 3.906 -0.418 0.314; H 4.168 -1.094 0.995; H 3.730 -0.949 -0.496; O 2.897 2.369 -1.680; H 2.857 2.755 -0.775; H 3.792 2.003 -1.751; O 1.299 -1.181 -3.650; H 0.445 -1.668 -3.548; H 1.960 -1.704 -3.148; O 2.974 -2.174 -1.650; H 2.170 -2.212 -1.091; H 3.376 -3.054 -1.591; O 1.712 -2.725 2.360; H 1.493 -1.955 2.921; H 1.365 -2.477 1.482; O -1.200 -2.208 -3.159; H -1.376 -1.645 -2.373; H -1.234 -3.118 -2.829; O 5.241 1.940 0.905; H 5.748 1.771 1.714; H 4.877 1.064 0.642"}, {"species": "[RuF₃(H₂O)₃]", "spin": "doublet", "spins_tried": ["doublet"], "ωB97M-V_⟨S²⟩": 0.752, "coordination_number": 6, "shape": "octahedral", "opposite_each_other": ["F and F", "F and H₂O", "H₂O and H₂O"], "bonds_to_the_centre": [{"donor": "F", "B3LYP-D4_lengths_Å": [1.952, 1.976, 1.977], "ωB97M-V_bond_orders": [0.5, 0.45, 0.45]}, {"donor": "H₂O", "B3LYP-D4_lengths_Å": [2.095, 2.108, 2.108], "ωB97M-V_bond_orders": [0.31, 0.31, 0.31]}], "ωB97M-V_charges_e": {"Ru": 1.48, "F, on average": -0.69, "H₂O, on average": 0.19}, "ωB97M-V_spin_on_the_centre": 0.89, "most_positive_proton": {"on": "O", "ωB97M-V_charge_e": 0.445, "B3LYP-D4_bond_length_Å": 0.973}, "ωB97M-V_levels_eV": {"highest filled": -8.827, "lowest empty": -0.105}, "ωB97M-V_dipole_D": 13.07, "ωB97M-V_SMD_solvation_energy_kJ_per_mol": -233.3, "B3LYP-D4_zero_point_energy_kJ_per_mol": 214.7, "symmetry_number": 2, "searched": {"relaxations by the learned potential": 528, "constitutions ranked by DFT": 12, "forms that DFT began to relax": 14}, "B3LYP-D4_harmonic_wavenumbers_cm⁻¹": "52 80 120 144 161 163 175 188 195 208 212 235 390 407 417 482 485 508 529 594 604 734 745 763 1594 1597 1598 3715 3718 3718 3786 3787 3792", "B3LYP-D4_atoms_Å": "Ru 0.000 0.000 0.000; F 0.224 0.183 1.955; F -0.149 -0.238 -1.956; F -1.541 1.198 0.014; O -1.318 -1.622 0.278; O 1.649 -1.292 -0.032; O 1.248 1.677 -0.278; H -0.919 -2.379 0.742; H 1.575 2.033 0.567; H 1.537 -2.137 0.437; H 2.044 1.491 -0.805; H -1.638 -1.978 -0.569; H 2.494 -0.917 0.272", "its_clusters_with_outer_waters": [{"hydrogen_bonds_given_to_the_outer_waters": 6, "hydrogen_bonds_taken_from_them": 6, "ωB97M-V_charge_on_them_e": 0.15, "B3LYP-D4_bonds_to_the_centre_Å": {"F": [1.974, 1.993, 2.016], "H₂O": [2.042, 2.096, 2.115]}, "ωB97M-V_chemical_potential_less_that_with_no_outer_waters_kJ_per_mol": -55.9}], "the_first_cluster's_B3LYP-D4_atoms_Å": "Ru 0.000 0.000 0.000; F -0.178 0.277 1.966; F 0.189 -0.285 -1.987; F -1.394 1.356 -0.335; O -1.510 -1.475 0.132; O 1.434 -1.417 0.324; O 1.437 1.521 -0.117; H -1.151 -2.285 0.567; H 1.717 1.768 0.800; H 1.095 -2.224 0.795; H 2.282 1.224 -0.558; H -1.798 -1.748 -0.780; H 2.290 -1.109 0.739; O -0.100 1.812 -3.779; H -0.060 1.112 -3.096; H 0.151 2.644 -3.306; O 3.458 3.048 -2.782; H 3.171 2.495 -3.557; H 4.158 3.628 -3.117; O 3.696 -0.368 1.261; H 4.444 -0.930 1.514; H 3.956 0.080 0.423; O 2.480 1.364 -4.694; H 2.650 0.503 -4.257; H 1.527 1.530 -4.488; O 2.131 1.612 2.526; H 2.787 0.919 2.300; H 1.287 1.121 2.599; O 0.802 4.098 -2.530; H 1.738 3.824 -2.441; H 0.400 4.059 -1.631; O -1.968 -1.836 -2.493; H -1.760 -2.709 -2.861; H -1.140 -1.316 -2.579; O 3.774 0.804 -1.222; H 3.486 0.125 -1.878; H 3.865 1.640 -1.737; O 2.599 -0.904 -3.009; H 1.693 -0.810 -2.637; H 2.755 -1.855 -3.107; O -0.019 -3.293 1.526; H -0.169 -2.916 2.433; H 0.037 -4.256 1.616; O -0.665 3.928 -0.173; H -0.930 2.977 -0.198; H -0.134 4.013 0.633; O -0.490 -1.760 3.685; H -0.377 -0.965 3.113; H 0.210 -1.694 4.352"}], "run_times": ["a search by a learned potential (OrbMol-v2, with a cheap continuum), with single points and forces by B3LYP-D4 in C-PCM water in PySCF, 3 runs (12 to 15 atoms): 149 to 291 s each on 8 vCPUs (AMD EPYC).", "relaxation of the likeliest forms by B3LYP-D4 in C-PCM water, in PySCF, 4 runs (12 to 16 atoms): 455 to 715 s each on 8 vCPUs (AMD EPYC, Intel Xeon).", "a search by a learned potential (OrbMol-v2, with a cheap continuum), with single points by B3LYP-D4 in C-PCM water in PySCF, 3 runs (3 to 16 atoms): 18 to 225 s each on 8 vCPUs (AMD EPYC).", "relaxation of the likeliest forms by B3LYP-D4 in C-PCM water, in PySCF (3 atoms): 17 s on 4 vCPUs (AMD EPYC).", "vibrations by B3LYP-D4 in C-PCM water, in PySCF, 3 runs (2 to 12 atoms): 5 to 281 s each on 4 vCPUs (AMD EPYC).", "def2-TZVPD single points in PySCF, in four functionals in SMD water, and in ωB97M-V also in C-PCM and a vacuum, 12 runs (2 to 15 atoms): 5 to 374 s each on 4 vCPUs (AMD EPYC, Intel Xeon).", "vibrations by B3LYP-D4 in C-PCM water, in PySCF, 2 runs (12 to 13 atoms): 125 to 128 s each on 16 vCPUs (AMD EPYC).", "a search of outer waters by a learned potential (OrbMol-v2, with a cheap continuum), 2 runs (48 to 49 atoms): 636 to 696 s each on 32 vCPUs (AMD EPYC).", "relaxation with outer waters by B3LYP-D4 in C-PCM water, in PySCF, 2 runs (48 to 49 atoms): 804 to 938 s each on 16 vCPUs (AMD EPYC).", "vibrations with outer waters by B3LYP-D4 in C-PCM water, in PySCF, 5 runs (48 to 49 atoms): 1,075 to 1,837 s each on 32 vCPUs (AMD EPYC, Intel Xeon).", "def2-TZVPD single points in PySCF, in three functionals in SMD water, 2 runs (48 to 49 atoms): 1,081 to 1,323 s each on 16 vCPUs (AMD EPYC).", "relaxation by B3LYP-D4 in C-PCM water, in PySCF (2 atoms): 17 s on 4 vCPUs (AMD EPYC)."]}